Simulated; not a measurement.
{"formula": "LiH2C5O4", "space_group": "P-1", "property": "refractive index and optical absorption", "method": {"name": "r²SCAN by independent particles, moved to HSE06's gap, without excitons, local fields, phonons or spin–orbit coupling", "program": "dft", "known_error": "In our tests on 54 crystals with direct gaps over 1.2 eV, it missed the refractive index measured below the gap by 3% on average, while Abbe numbers were about a quarter too high, and absorption near the edge was often only half the measured."}, "notes": ["Local fields, which are strong in a molecule or a molecular ion, would lower the index most along its bonds, and can halve the birefringence, though they hardly changed a carbonate's.", "Coordinates of k are in the reciprocal axes of the conventional cell.", "The remaining notes are on the crystal's structure and ground state.", "The gap in r²SCAN is typically 20 to 30% too narrow, by our tests."], "structure": {"cell": {"a": 5.067, "b": 7.146, "c": 7.271, "alpha": 83.01, "beta": 75.9, "gamma": 81.79}, "sites": [["Li", "2i", 0.2494, 0.0308, 0.387], ["H", "2i", 0.1775, 0.1654, 0.0439], ["H", "2i", 0.3523, 0.4382, 0.3339], ["C", "2i", 0.0985, 0.3135, 0.0262], ["C", "2i", 0.1472, 0.6208, 0.8538], ["C", "2i", 0.2501, 0.4278, 0.8815], ["C", "2i", 0.2762, 0.7684, 0.7056], ["C", "2i", 0.4934, 0.6768, 0.2317], ["O", "2i", 0.1217, 0.8976, 0.6405], ["O", "2i", 0.2997, 0.5827, 0.3378], ["O", "2i", 0.4643, 0.2412, 0.3427], ["O", "2i", 0.467, 0.8507, 0.2205]], "relaxed_in": "r²SCAN", "starting_structure": "a measured one from the Crystallography Open Database"}, "values": {"refractive_index_at_long_wavelengths": 1.72, "electronic_permittivity": 2.98, "refractive_index_at_589_nm": 1.77, "refractive_index_at_589_nm_by_polarisation": {"at 30° from c": 1.47, "at 24° from b": 1.9, "at 41° from a": 1.92}, "birefringence_at_long_wavelengths": 0.394, "birefringence_at_589_nm": 0.451, "abbe_number": 19, "onset_of_direct_absorption_at_1_per_μm_eV": 4.31, "onset_above_band_gap_eV": 0.07, "onset_of_direct_absorption_at_10_per_μm_eV": 4.32, "direct_absorption_at_589_nm_per_μm": 0, "efficiency_of_an_ideal_solar_cell_0.5_μm_thick_by_direct_absorption_percent": 0.0}, "ground_state": {"method": "r²SCAN", "program": "dft", "energy_above_hull_meV_per_atom": 135, "magnetic_order": "none"}, "notes_on_the_results": {"notes": ["Every transition is moved up by 0.92 eV, which makes the least direct gap 4.31 eV, as in HSE06. The band gap in HSE06 is 4.24 eV, and without phonons nothing is absorbed between the two.", "The transition across r²SCAN's least direct gap, at the zone-boundary point k = (0.5, 0, 0.5), is weak: its Kane energy 2|p|²/m is 0.57 eV, as a mean over polarisations. The first transition at that point whose mean Kane energy is 1 eV or more lies 0.32 eV higher. But absorption is strong just above that gap, so the transition across the least direct gap doesn't describe the edge.", "Some polarisation reaches 1 per μm at 4.31 eV, and at 4.59 eV all of them do, a spread of 0.29 eV. The first polarisation lies at 53° from c and the last at 38° from c, 90° apart.", "Up to 11 eV, the mean ε₂, smoothed, has 7 peaks, of which the lowest in energy and the most prominent are 3.9 at 4.6 eV, 2.6 at 5.5 eV, 1.6 at 6.4 eV and 2.4 at 7.8 eV.", "The onsets share the error of HSE06's gap. In our tests on crystals other than halides to which it gave 4 to 6 eV, HSE06 missed 14 measured band gaps by 0.4 eV on average, nearly always too narrow, and 28 edges of absorption by as much, either way."]}, "run_times": {"this_property": ["HSE06 single point with band energies (24 atoms, 30 k-points, bands at 6 k-points): 20 s on 16 vCPUs (AMD EPYC).", "r²SCAN single point with independent-particle optics, 2 runs (24 atoms, 72 k-points): 8 s (1 k-point for the optics, 35 empty bands) and 93 s (61 empty bands) on 16 vCPUs (AMD EPYC).", "Together these used 32 vCPU-minutes."]}}